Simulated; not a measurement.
{"title": "First ligand exchange, on β-Si₃N₄(0001) with 6.0 NH₂ and 6.0 NH per nm²: GeH₄ binds at N–H and loses H as H₂", "sort": "first ligand exchange", "process": "Steps of this sort occur in a precursor's half-cycle of atomic layer deposition. These molecules and this surface are one of many combinations that were calculated for comparison, and need not be a working process.", "equation": "N–H* + GeH₄ → N–GeH₃* + H₂", "notation": "A star marks what is bound to the surface.", "surface": "β-Si₃N₄(0001) with 6.0 NH₂ and 6.0 NH per nm²", "molecules": ["GeH₄, germane", "H₂, hydrogen"], "series": [{"series": "on several surfaces: GeH₄ binds at X–H and loses H as H₂", "what_changes": "the surface", "here": "β-Si₃N₄(0001) with 6.0 NH₂ and 6.0 NH per nm²"}, {"series": "on β-Si₃N₄(0001) with 6.0 NH₂ and 6.0 NH per nm²: MH₄ binds at N–H and loses H as H₂", "what_changes": "the central atom M", "here": "Ge"}, {"series": "on β-Si₃N₄(0001) with 6.0 NH₂ and 6.0 NH per nm²: GeL₄ binds at N–H and loses L as HL", "what_changes": "the ligand L", "here": "H"}], "method": {"slab": "The slab was cut from the bulk crystal, with five atomic planes. Its lowest layers are held at the bulk's places, and their cut bonds are capped with H. Its top was annealed with the learned potential PET-MAD-S 1.6, and r²SCAN+rVV10 then chose among several forms. The cell has r²SCAN+rVV10's own lattice constants. The crystal's own narrow channels run straight through the slab, to its held back. For this record DFT relaxed all but the 60 held atoms of the slab's 159 (Si₄₅N₆₉H₄₅), in a periodic cell of 13.16 by 13.16 Å at 120° (1.50 nm²) that is 25 Å high. Any DFT that went into making the slab beforehand, as for its lattice constants, was done in our DFT code, another plane-wave PAW code.", "dft": "Plane-wave PAW DFT in VASP 6.6.1, with a cutoff of 500 eV, the Γ point alone, Gaussian smearing of 0.01 eV and a dipole correction. Each gas is one molecule in a box, at the same cutoff. The PAW datasets are VASP's Ge_d, H_GW, N_GW_new and Si, whose projectors are applied in real space on slabs. Structures were converged on r²SCAN+rVV10's own forces, to 0.03 eV/Å unless a doubt says otherwise, by our optimiser, in which a learned potential only chooses the next point. Each energy is then a single point from a fresh start, with its total moment held at a whole number. Where a closed shell on a slab had orbitals that polarise easily, or a narrow gap, a start with opposed moments was tried too, and a triplet if that won, if the gap was narrow or, in r²SCAN+rVV10, if one atom had filled and empty levels close together. A molecule with a small gap was tried at other total moments. Other methods began from r²SCAN+rVV10's moments, and on a slab kept an open shell's total. The lowest state is given, and that search can miss a lower one. The values in HSE06-D3(BJ), rev-vdW-DF2 and RPBE are such single points on r²SCAN+rVV10's structures, and not those methods' own minima or saddles. RPBE has no dispersion term, so can put a state that dispersion binds, as it does a large adsorbed molecule, far too high. Short launches in RPBE start each run, seed its spins, and print the charges of r²SCAN+rVV10's orbitals, which they then hold still. Their energies and forces, of which VASP can warn, aren't used.", "search": "Paths were searched with the potential PET-MAD (PET-MAD-S 1.6, learned from r²SCAN without spin), with D3(BJ) added. From 8 choices of reacting atoms it relaxed 216 poses with the bonds half made, tried to climb from 32 of them to saddles, and drove the bonds from 20 other starts, and found 35 paths, repeats included. The choices were of these sorts: at an NH₂ bonded to one Si, with that group's own hydrogen; at an NH bonded to two Si, with that group's own hydrogen; at an NH₂ bonded to one Si, whose proton is passed on by an NH bonded to two Si; at an NH bonded to two Si, whose proton is passed on by an NH₂ bonded to one Si. A second learned potential made 140 further searches for saddles and relaxed 200 poses of the adsorbed gas. 4 of the lowest paths were then tried in DFT. The record gives one that runs downhill from the gas if there is one, and otherwise the lowest, preferring those without side reactions. Each saddle has a negative curvature in DFT, and was followed down on both sides. A lower path, or another reaction altogether, may exist. Any barrier between the gas and the path's start wasn't searched for in DFT.", "clusters": "A value “on a cluster” is the slab's in HSE06-D3(BJ), plus the named method's less HSE06-D3(BJ)'s on H9GeNSi, which is cut from each structure around the reacting atoms, with H on its 3 cut bonds. A gas is its own cluster. Those runs are PySCF's, all-electron and scalar-relativistic (X2C), with density fitting and no counterpoise correction. The functionals are in x2c-TZVPPall with added diffuse functions, and the VV10 and rVV10 terms are evaluated on densities that were converged without them. CCSD(T) is on restricted Hartree–Fock orbitals in x2c-TZVPPall, with a frozen core, and without the empty natural orbitals that MP2 and HSE06 hardly fill. MP2 adds those orbitals and the step to x2c-QZVPPall with diffuse functions, without extrapolating. Whatever the cluster leaves out, such as most of a molecule's binding by dispersion, stays the hybrid's. As a test of the cut, the change from r²SCAN+rVV10 to HSE06-D3(BJ) in the barrier differs by 0.03 eV between cluster and slab, or 2% of that value. In six other cases, ωB97M-V's values on a cluster lay a mean 0.07 eV (6%) from its values on the whole slab in our DFT code, mostly binding more, and 0.19 eV (25%) for one adsorption.", "zero_point_terms": "They are harmonic, from the vibrations of 9 atoms at and around the reacting bonds, with all the others held. Each is for r²SCAN+rVV10's own states, and needn't suit a method whose value is between others. DFT's are from central differences of 0.03 Å, which soften the turning of an X–H, so that a free H₂'s or HF's reads up to about 200i cm⁻¹. "}, "known_errors": ["This sort of step missed our check against measurements. Against 4 measured apparent activation energies, of silanes with silica's OH and of water with Al–CH₃, with zero-point terms added, r²SCAN+rVV10 was off by 0.27 eV on average (31% of their mean size), and too low in 2. On the same structures the error was 0.26 eV (30%) in HSE06-D3(BJ), 0.28 eV (33%) in rev-vdW-DF2, 0.48 eV (56%) in RPBE. Of 5 differences over 0.3 eV between those cases, r²SCAN+rVV10 had the right sign in 3, and was off by 0.45 eV (55%) on average. One reference was measured in supercritical CO₂, and one is our slope through two measured rates. No barrier of a metal precursor, or on a nitride, was checked. As a rough test of energies, one molecule's ligand exchanges in r²SCAN+rVV10 released this share of a whole cycle's measured heat, which includes the film's condensation: 72% for Al₂O₃. These checks, and any counts of repeated searches, are from calculations in our DFT code, another code. On our DFT code's structures for 81 cases, VASP's barriers and energies differed from that code's by a mean 0.016 eV in r²SCAN+rVV10 (1.4% of their mean size), by 0.009 eV or less in HSE06-D3(BJ) and RPBE (under 1%), and by 0.031 eV in rev-vdW-DF2 (3%). In the 38 quickest of 64 cases that were repeated whole, r²SCAN+rVV10's values differed by a median 0.013 eV (1%). But three of those searches ended with another path or site, and had values up to fourfold, or 1.5 eV, apart.", "In 97 random steps of this kind, searched with one potential, a second search with twice the tries found a path more than 0.1 eV lower, or one with no barrier, in 16, where barriers averaged 0.9 eV. Three slower ones hadn't ended, and neither search can find a mechanism that wasn't among its routes.", "In our DFT code, a finer k-mesh moved barriers and reaction energies by under 0.01 eV on average (under 1%), and by 0.17 eV at most.", "Energies are electronic ones, extrapolated to no smearing, with no zero-point, thermal or entropy terms and no spin–orbit coupling. They hold for this slab and coverage, and the slab's size wasn't varied for this case."], "reacting_bonds": {"site_and_mechanism": "at an NH₂ bonded to one Si, with that group's own hydrogen", "bonds_to_form": ["H137–H162", "Ge160–N134"], "bonds_to_break": ["N134–H137", "Ge160–H162"]}, "outcome": "One saddle was found on the path.", "values": [{"quantity": "barrier", "definition": "The energy of the saddle less that of the adsorbed complex. The path itself starts 0.06 eV above the latter, and no barrier between those two was calculated.", "eV": {"r²SCAN+rVV10": 1.9, "CCSD(T) on a cluster": 2.07, "HSE06-D3(BJ)": 1.87, "rev-vdW-DF2": 1.83, "RPBE": 2.09, "ωB97M-V on a cluster": 2.0}, "agreement": "The slab's 3 methods with dispersion span 0.07 eV, or 4% of r²SCAN+rVV10's value.", "zero_point_term_to_add_eV": {"r²SCAN+rVV10": -0.09}}, {"quantity": "saddle's energy from the gas", "definition": "The energy of the saddle less that of the reactants apart. It's negative where the saddle lies below the gas's level.", "eV": {"r²SCAN+rVV10": 1.66, "CCSD(T) on a cluster": 1.8, "HSE06-D3(BJ)": 1.58, "rev-vdW-DF2": 1.65, "RPBE": 2.28, "ωB97M-V on a cluster": 1.72}, "agreement": "The slab's 3 methods with dispersion agree on the sign, and span 0.08 eV, or 5% of r²SCAN+rVV10's value. RPBE, without dispersion, has the same sign as r²SCAN+rVV10.", "zero_point_term_to_add_eV": {"r²SCAN+rVV10": -0.05}}, {"quantity": "reverse barrier", "definition": "The energy of the saddle less that of the path's end.", "eV": {"r²SCAN+rVV10": 1.72, "CCSD(T) on a cluster": 1.97, "HSE06-D3(BJ)": 1.7, "rev-vdW-DF2": 1.73, "RPBE": 1.87, "ωB97M-V on a cluster": 1.85}, "agreement": "The slab's 3 methods with dispersion span 0.03 eV, or 2% of r²SCAN+rVV10's value.", "zero_point_term_to_add_eV": {"r²SCAN+rVV10": 0.08}}, {"quantity": "largest rise", "definition": "Each method's own largest rise from one state to a later one, between the reactants and the products, among the states that it calculated. In r²SCAN+rVV10 it's from the adsorbed complex to the saddle.", "eV": {"r²SCAN+rVV10": 1.9, "CCSD(T) on a cluster": 2.07, "HSE06-D3(BJ)": 1.87, "rev-vdW-DF2": 1.83, "RPBE": 2.28, "ωB97M-V on a cluster": 2.0}, "agreement": "The slab's 3 methods with dispersion span 0.07 eV, or 4% of r²SCAN+rVV10's value.", "zero_point_term_to_add_eV": {"r²SCAN+rVV10": -0.09}}, {"quantity": "adsorption energy", "definition": "The energy of the adsorbed complex less that of the reactants apart. It's negative where the gas binds, before it reacts. Only places near the reacting sites were searched.", "eV": {"r²SCAN+rVV10": -0.24, "CCSD(T) on a cluster": -0.27, "HSE06-D3(BJ)": -0.29, "rev-vdW-DF2": -0.19, "RPBE": 0.19, "ωB97M-V on a cluster": -0.28}, "agreement": "The slab's 3 methods with dispersion agree on the sign, and span 0.10 eV, or 42% of r²SCAN+rVV10's value. RPBE, without dispersion, has the opposite sign to r²SCAN+rVV10.", "zero_point_term_to_add_eV": {"r²SCAN+rVV10": 0.04}}, {"quantity": "reaction energy", "definition": "The energy of the products apart less that of the reactants apart. It's negative where the step releases energy. The surface after was relaxed from this path's end, and may not be in its lowest form.", "eV": {"r²SCAN+rVV10": 0.0, "CCSD(T) on a cluster": -0.09, "HSE06-D3(BJ)": -0.04, "rev-vdW-DF2": -0.02, "RPBE": 0.37, "ωB97M-V on a cluster": -0.06}, "agreement": "The slab's 3 methods with dispersion span 0.04 eV.", "zero_point_term_to_add_eV": {"r²SCAN+rVV10": -0.17}}, {"quantity": "reaction energy before anything leaves", "definition": "The energy of the path's end less that of the reactants apart.", "eV": {"r²SCAN+rVV10": -0.06, "CCSD(T) on a cluster": -0.16, "HSE06-D3(BJ)": -0.12, "rev-vdW-DF2": -0.08, "RPBE": 0.41, "ωB97M-V on a cluster": -0.13}, "agreement": "The slab's 3 methods with dispersion agree on the sign, and span 0.06 eV. RPBE, without dispersion, has the opposite sign to r²SCAN+rVV10.", "zero_point_term_to_add_eV": {"r²SCAN+rVV10": -0.13}}, {"quantity": "desorption energy of what leaves", "definition": "The energy of the products apart less that of the path's end. It includes the surface's relaxation afterwards, and no barrier to it was searched for.", "eV": {"r²SCAN+rVV10": 0.06, "CCSD(T) on a cluster": 0.07, "HSE06-D3(BJ)": 0.08, "rev-vdW-DF2": 0.06, "RPBE": -0.04, "ωB97M-V on a cluster": 0.07}, "agreement": "The slab's 3 methods with dispersion agree on the sign, and span 0.02 eV. RPBE, without dispersion, has the opposite sign to r²SCAN+rVV10.", "zero_point_term_to_add_eV": {"r²SCAN+rVV10": -0.04}}], "rate_constants": {"about": "log₁₀ of rates in s⁻¹ over one saddle at one site, by harmonic transition-state theory. Each takes its method's energies, and r²SCAN+rVV10's quantum vibrations of the atoms that the zero-point terms cover, with those under 50 cm⁻¹ raised to that. The spread is that of the methods with dispersion. It isn't the whole error, since tunnelling, other paths, anharmonic motion and the other atoms' entropy are left out. None is given where a barrier is too low for the theory, or from a molecule that the method binds by under 3kT. They haven't been checked against measurements, and aren't rates of growth or etching.", "tables": [{"of": "From the gas over the saddle. It's for a free site and an ideal gas at 1 Torr, and holds while adsorbed molecules mostly desorb again. None is given where they would mostly fill the site.", "rates": [{"celsius": 100, "log10_per_second": {"r²SCAN+rVV10": -19.8, "CCSD(T) on a cluster": -21.6, "HSE06-D3(BJ)": -18.7, "rev-vdW-DF2": -19.6, "RPBE": -28.2, "ωB97M-V on a cluster": -20.5}, "spread_in_decades": 2.9}, {"celsius": 200, "log10_per_second": {"r²SCAN+rVV10": -15.2, "CCSD(T) on a cluster": -16.6, "HSE06-D3(BJ)": -14.3, "rev-vdW-DF2": -15.0, "RPBE": -21.8, "ωB97M-V on a cluster": -15.7}, "spread_in_decades": 2.3}, {"celsius": 300, "log10_per_second": {"r²SCAN+rVV10": -12.1, "CCSD(T) on a cluster": -13.3, "HSE06-D3(BJ)": -11.4, "rev-vdW-DF2": -12.0, "RPBE": -17.6, "ωB97M-V on a cluster": -12.6}, "spread_in_decades": 1.9}, {"celsius": 400, "log10_per_second": {"r²SCAN+rVV10": -10.0, "CCSD(T) on a cluster": -11.0, "HSE06-D3(BJ)": -9.4, "rev-vdW-DF2": -9.8, "RPBE": -14.6, "ωB97M-V on a cluster": -10.4}, "spread_in_decades": 1.6}]}, {"of": "From the adsorbed complex over the saddle. The molecule can desorb instead, so this doesn't rank gases by how readily they react.", "rates": [{"celsius": 100, "log10_per_second": {"r²SCAN+rVV10": -12.8, "CCSD(T) on a cluster": -15.1, "HSE06-D3(BJ)": -12.5, "rev-vdW-DF2": -12.0, "RPBE": null, "ωB97M-V on a cluster": -14.2}, "spread_in_decades": 3.1}, {"celsius": 200, "log10_per_second": {"r²SCAN+rVV10": -7.7, "CCSD(T) on a cluster": -9.5, "HSE06-D3(BJ)": -7.5, "rev-vdW-DF2": -7.0, "RPBE": null, "ωB97M-V on a cluster": -8.8}, "spread_in_decades": 2.5}, {"celsius": 300, "log10_per_second": {"r²SCAN+rVV10": -4.4, "CCSD(T) on a cluster": -5.9, "HSE06-D3(BJ)": -4.2, "rev-vdW-DF2": -3.9, "RPBE": null, "ωB97M-V on a cluster": -5.3}, "spread_in_decades": 2.0}, {"celsius": 400, "log10_per_second": {"r²SCAN+rVV10": -2.1, "CCSD(T) on a cluster": -3.4, "HSE06-D3(BJ)": -1.9, "rev-vdW-DF2": null, "RPBE": null, "ωB97M-V on a cluster": -2.9}}]}]}, "notes": ["A separate search over sites and conformers found no product of this equation alone that lies more than 0.05 eV below this path's.", "HSE06-D3(BJ)'s exact exchange is on VASP's coarser grid (PRECFOCK = Fast). "], "states": {"about": "All of these are r²SCAN+rVV10's, unless a key names another method. An atom's number is its place in the cell, and a bonded neighbour is any atom within about 1.3 times the sum of the covalent radii, which at a saddle can be a mere contact. Energies count from the surface before the step, with any arriving gas far away. An imaginary wavenumber is from DFT's curvature along a direction that the optimiser's model gave, so its size is roughly a lower limit. Stiff vibrations are the harmonic ones above 1300 cm⁻¹, of the atoms around the reacting bonds alone. A slab's gap and edges are those of the whole thin slab at its k-points, surface states and underside included, so they aren't the material's own. Where a molecule has no bound empty level, its LUMO is a state of its box. The dipole is the whole cell's, and is positive where its positive end is on top. Bader's charges are from VASP's smooth valence density, in basins that critic2 found, and in tests lay up to 0.23 e from those of our DFT code (about 6% of Si's, and 10% of H's). ", "in_order": [{"state": "the surface before the step", "is": "a minimum", "lengths_Å": {"N134–H137": 1.01}, "stiff_vibrations_per_cm": [1526, 3503, 3603], "bonded_neighbours_Å": {"N134": "H140 1.01, H137 1.01, Si86 1.73", "H137": "N134 1.01"}, "bader_charges_e": {"N134": -1.67, "H137": 0.43}, "gap_eV": {"r²SCAN+rVV10": 3.7, "HSE06-D3(BJ)": 4.14}, "band_edges_from_the_vacuum_eV": {"r²SCAN+rVV10": {"highest_filled": -4.24, "lowest_empty": -0.54}, "HSE06-D3(BJ)": {"highest_filled": -4.86, "lowest_empty": -0.73}}, "dipole_e_Å": 0.75}, {"state": "the arriving gas", "is": "a molecule of GeH₄", "lengths_Å": {"Ge160–H162": 1.52}, "stiff_vibrations_per_cm": [2157, 2172, 2174, 2176], "bonded_neighbours_Å": {"Ge160": "H162 1.52, H163 1.52, H161 1.52, H164 1.52", "H162": "Ge160 1.52"}, "bader_charges_e": {"Ge160": 1.25, "H162": -0.31}, "homo_lumo_gap_eV": {"r²SCAN+rVV10": 8.41, "HSE06-D3(BJ)": 8.66}}, {"state": "the adsorbed complex", "is": "a minimum off the path, the lowest that was found with the gas whole, which may lie at another site", "energy_eV": -0.24, "lengths_Å": {"Ge160–H162": 1.53, "Ge160–N134": 3.36, "Ge160–N153": 3.47}, "stiff_vibrations_per_cm": [1524, 2124, 2136, 2152, 2198, 3484, 3583], "bonded_neighbours_Å": {"N134": "H140 1.01, H137 1.01, Si86 1.73", "N153": "H159 1.01, H156 1.01, Si93 1.73", "Ge160": "H164 1.52, H161 1.52, H162 1.53, H163 1.53", "H162": "Ge160 1.53"}, "bader_charges_e": {"N134": -1.67, "N153": -1.67, "Ge160": 1.24, "H162": -0.33, "sum over the atoms from the gas": -0.01}, "gap_eV": {"r²SCAN+rVV10": 3.67, "HSE06-D3(BJ)": 4.13}, "dipole_e_Å": 0.61}, {"state": "the path's start", "is": "a minimum", "energy_eV": -0.18, "lengths_Å": {"H137–H162": 2.49, "Ge160–N134": 3.95, "N134–H137": 1.01, "Ge160–H162": 1.53}}, {"state": "the saddle", "is": "a saddle", "energy_eV": 1.66, "lengths_Å": {"H137–H162": 1.44, "Ge160–N134": 1.95, "N134–H137": 1.08, "Ge160–H162": 2.27}, "angles_deg": {"N134–H137–H162": 138, "Ge160–H162–H137": 68, "H137–N134–Ge160": 86, "H162–Ge160–N134": 67}, "imaginary_wavenumber_per_cm": 541, "stiff_vibrations_per_cm": [1515, 1991, 2146, 2186, 2461, 3304], "bonded_neighbours_Å": {"N134": "H140 1.03, H137 1.08, Si86 1.79, Ge160 1.95", "H137": "N134 1.08", "Ge160": "H164 1.52, H161 1.52, H163 1.56, N134 1.95", "H162": "none"}, "bader_charges_e": {"N134": -1.68, "H137": 0.47, "Ge160": 1.48, "H162": -0.59}, "gap_eV": {"r²SCAN+rVV10": 3.52, "HSE06-D3(BJ)": 3.85}, "dipole_e_Å": 0.3}, {"state": "the path's end", "is": "a minimum", "energy_eV": -0.06, "lengths_Å": {"H137–H162": 0.75, "Ge160–N134": 1.83, "N134–H137": 3.5, "Ge160–H162": 3.4}, "stiff_vibrations_per_cm": [2081, 2114, 2139, 3413, 4327], "bonded_neighbours_Å": {"N134": "H140 1.02, Si86 1.73, Ge160 1.83", "H137": "H162 0.75", "Ge160": "H164 1.53, H161 1.53, H163 1.54, N134 1.83", "H162": "H137 0.75"}, "bader_charges_e": {"N134": -1.77, "H137": 0.01, "Ge160": 1.51, "H162": -0.01}, "gap_eV": {"r²SCAN+rVV10": 3.85, "HSE06-D3(BJ)": 4.28}, "dipole_e_Å": 0.58}, {"state": "the surface after the step", "is": "a minimum", "lengths_Å": {"Ge160–N134": 1.83}, "stiff_vibrations_per_cm": [2081, 2113, 2137, 3417], "bonded_neighbours_Å": {"N134": "H140 1.02, Si86 1.73, Ge160 1.83", "Ge160": "H164 1.53, H161 1.53, H163 1.54, N134 1.83"}, "bader_charges_e": {"N134": -1.77, "Ge160": 1.51}, "gap_eV": {"r²SCAN+rVV10": 3.77, "HSE06-D3(BJ)": 4.22}, "band_edges_from_the_vacuum_eV": {"r²SCAN+rVV10": {"highest_filled": -4.43, "lowest_empty": -0.66}, "HSE06-D3(BJ)": {"highest_filled": -5.04, "lowest_empty": -0.81}}, "dipole_e_Å": 0.6}, {"state": "the leaving gas", "is": "a molecule of H₂", "lengths_Å": {"H137–H162": 0.74}, "stiff_vibrations_per_cm": [4375], "bonded_neighbours_Å": {"H137": "H162 0.74", "H162": "H137 0.74"}, "bader_charges_e": {"H137": -0.03, "H162": 0.03}, "homo_lumo_gap_eV": {"r²SCAN+rVV10": 10.86, "HSE06-D3(BJ)": 11.46}}]}, "structures": {"about": "Positions in Å of the reacting groups and the atoms that hold them, with the vacuum along +z. The slab is periodic in its plane, so two bonded atoms may be printed a cell apart. The minima and saddles are r²SCAN+rVV10's.", "the path's start": "Si86 1.54 9.81 13.02; N134 2.11 8.98 14.42; H137 2.08 9.52 15.28; H140 1.80 8.02 14.57; Ge160 -0.20 10.22 17.38; H161 -0.51 10.37 18.86; H162 1.13 10.92 17.09; H163 -1.29 10.85 16.54; H164 -0.05 8.74 17.04", "the saddle": "Si86 1.53 9.84 12.96; N134 1.95 8.91 14.44; H137 3.01 8.91 14.67; H140 1.62 7.95 14.34; Ge160 1.69 9.68 16.21; H161 2.11 11.13 16.39; H162 3.88 9.47 15.67; H163 0.13 9.71 16.16; H164 2.07 8.70 17.30", "the path's end": "Si86 1.53 9.81 13.02; N134 2.04 8.94 14.42; H137 4.88 7.71 16.05; H140 1.85 7.94 14.33; Ge160 1.74 9.56 16.11; H161 2.80 10.61 16.47; H162 4.44 7.55 16.62; H163 0.36 10.20 16.28; H164 1.86 8.37 17.07"}, "run_times": ["search for the step's paths with the learned potential PET-MAD and D3(BJ) (164 atoms): 6,557 s on 16 vCPUs (AMD EPYC).", "first guesses at the step's saddles with the learned potential PET-MAD and D3(BJ) (164 atoms): 701 s on 16 vCPUs (AMD EPYC).", "searches for saddles and their ends with a learned potential, and not DFT, 3 runs (164 atoms): 21 to 319 s each on one shared H100.", "relaxations with a learned potential, and not DFT, 2 runs (162 to 164 atoms): 32 to 53 s each on one shared H100.", "checks of the proposed structures with the learned potential PET-MAD and D3(BJ), 2 runs (164 atoms): 39 to 116 s each on 8 vCPUs (Intel Xeon).", "search for the lowest product with the learned potential PET-MAD and D3(BJ) (164 atoms): 886 s on 16 vCPUs (AMD EPYC).", "single points of a molecule or a capped cluster in HSE06-D3(BJ), ωB97M-V, r²SCAN+rVV10, in a triple-zeta basis, in PySCF, 7 runs (2 to 12 atoms): 5 to 105 s each on 8 vCPUs (AMD EPYC).", "CCSD(T) of a molecule or a capped cluster in a triple-zeta basis, with MP2 in a quadruple-zeta one, in PySCF, 7 runs (2 to 12 atoms): 4 to 96 s each on 8 vCPUs (AMD EPYC, Intel Xeon)."]}